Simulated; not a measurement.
{"formula": "Ag5CuBr8", "space_group": "I-4", "property": "Bader charges", "method": {"name": "r²SCAN+U+rVV10 (U = 3 eV on Cu), with Bader's analysis of the density", "program": "our DFT code", "known_error": "In our tests on over 100 crystals, our DFT code's and VASP's mean charges of an element differed by 0.01 e in the median, and by about 0.3 e at most, in perchlorates, where our DFT code's match a calculation with all the electrons."}, "notes": ["Sites are numbered by element in the order of the structure's list, and are given only where an element's atoms differ by 0.05 e or more.", "A Bader charge is not an oxidation state: in a salt it's usually smaller, and in an alloy it also counts how the atoms share the space.", "Our own script averages the atoms' charges, and gives any maximum of the density on a bond between two like atoms of a non-metal or metalloid to those atoms.", "Electrons between the atoms, as in an electride, count as an atom's unless the density has a maximum there.", "The remaining notes are on the crystal's structure and ground state.", "r²SCAN+U+rVV10 can choose the wrong magnetic order, or give one to a crystal that really has none."], "caution": "The crystal's structure or ground state is in some doubt; see the notes after the results.", "values": {"mean_charges_e": {"Ag": 0.57, "Cu": 0.71, "Br": -0.45}, "charges_of_unlike_sites_e": {"Ag1": 0.52, "Ag2": 0.59}, "mean_basin_volumes_Å3": {"Ag": 19.3, "Cu": 14.2, "Br": 30.9}}, "structure": {"cell": {"a": 9.301, "c": 8.274}, "sites": [["Ag", "2a", 0, 0, 0], ["Ag", "8g", 0.2322, 0.257, 0.6124], ["Cu", "2c", 0, 0.5, 0.25], ["Br", "8g", 0.0352, 0.2568, 0.3558], ["Br", "8g", 0.0499, 0.2635, 0.8745]], "relaxed_in": "r²SCAN+U+rVV10 (U = 3 eV on Cu)", "starting_structure": "a calculated one from the Alexandria database"}, "ground_state": {"method": "r²SCAN+U+rVV10", "program": "our DFT code", "energy_above_hull_meV_per_atom": 37, "magnetic_order": "ferromagnetic", "kind_of_order_is_decided_in_this_method": false}, "notes_on_the_results": {"notes": ["The remaining notes are on the crystal's structure and ground state.", "The magnetic order is undecided, since the lowest states are too close to rank with confidence.", "The ground state's Fermi level lies about 0.3 eV below a gap of about 2.0 eV, with 2 holes between them for every 14 atoms.", "The crystal comes out as a metal with its U, which suits insulators: a U favours moments, and an order of charges or orbitals that would open a gap can be missed."]}, "run_times": {"this_property": ["Our DFT code, r²SCAN+U+rVV10 single point with Bader charges (14 atoms, 256 k-points, spin-polarised): 1.8 min on 16 vCPUs (Intel Xeon)."]}}